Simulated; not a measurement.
{"formula": "CsPb2F7", "space_group": "Cmmm", "property": "optical response and colour of a metal", "method": {"name": "r²SCAN", "program": "dft", "known_error": "In our tests on 21 metals, its reflectance near 633 nm missed the measured one by 4 percentage points in the median, but by 19 to 28 in copper, TiN and AuAl₂, and in an earlier test by 38 in VN."}, "notes": ["The spectrum is that of independent particles, without local fields or spin–orbit coupling. The free electrons' damping isn't calculated, but taken as 0.1 eV. The transitions between bands are smeared by 0.1 eV, and their lifetimes, which would smooth peaks and dips, are left out.", "A reflectance is a flat surface's at normal incidence, and the colour is that of its mirror reflection in daylight. They and ε are means over polarisations. The film is free-standing and has that mean ε, and the sunlight is AM1.5G. The sphere is far smaller than the wavelength, and a value for a range is a mean over photon energy. The dip is the lowest clear local minimum from 390 to 750 nm, and its place is only rough.", "The lowest plasmon is taken as the first energy at which ε₁ rises through zero with an ε₂ under 2, or under 5 if that zero is sharp. The strongest peak of energy loss can lie far higher."], "caution": "The crystal's structure or ground state is in some doubt; see the notes after the results.", "structure": {"cell": {"a": 7.203, "b": 11.738, "c": 4.475}, "sites": [["Cs", "2a", 0, 0, 0], ["Pb", "4j", 0, 0.3082, 0.5], ["F", "2c", 0.5, 0, 0.5], ["F", "4i", 0, 0.2986, 0], ["F", "8q", 0.1874, 0.1482, 0.5]], "relaxed_in": "r²SCAN", "starting_structure": "a calculated one from the Alexandria database"}, "values": {"unscreened_plasma_energy_of_free_electrons_eV": 2.43, "least_unscreened_plasma_energy_over_polarisations_eV": 1.59, "polarisation_of_plasmon_and_onset": "along c", "lowest_plasmon_eV": 2.02, "interband_onset_eV": 4.64, "width_of_clear_window_above_plasmon_eV": 2.62, "reflectance_percent": {"450 nm": 4, "550 nm": 2, "633 nm": 20, "650 nm": 24}, "permittivity_at_633_nm": {"ε1": 0.83, "ε2": 0.17}, "dip_in_reflectance": {"wavelength_nm": 530, "reflectance_percent": 2}, "interband_ε2": {"0.5 eV": 3.1, "0.75 eV": 4.7, "1 eV": 1.3, "1.25 eV": 0.62, "1.5 eV": 0.37, "2 eV": 0.08, "3 eV": 0.33, "5 eV": 1.9}, "colour_CIELAB": {"L*": 27, "a*": 35, "b*": 5, "C*": 36}, "sunlight_absorbed_by_an_opaque_piece_percent": 68, "daylight_through_a_10_nm_film_percent": 99, "width_of_hyperbolic_range_eV": 0.55, "absorption_of_a_small_sphere_in_water_um2_per_um3": {"400 to 700 nm": 1.5, "700 to 1350 nm": 30}, "mean_interband_ε2_from_800_to_2500_nm": 2.0}, "ground_state": {"method": "r²SCAN", "program": "dft", "energy_above_hull_meV_per_atom": 85, "magnetic_order": "none"}, "notes_on_the_results": {"notes": ["The free electrons' plasma energy is 2.43 eV (1.6 along a, 2.0 along b and 3.3 along c). The plasmon is given for light polarised along c, where the crystal conducts best. With the transitions between bands, the lowest plasmon lies at 2.02 eV, where that polarisation's ε₁ rises through zero and ε₂, with the free electrons' part, is 0.13. By axis, the lowest plasmons are: 1.34 eV along a, 1.58 eV along b and 2.02 eV along c.", "Up to 8 eV, the mean ε₂ of the transitions between bands has local peaks of 5.1 at 0.7 eV and 1.9 at 5.0 eV. For light polarised along c, the ε₂ of the transitions between bands first reaches 1 at 4.64 eV. It stays under 1 from the plasmon up to 4.64 eV, which is a clear window of 2.62 eV.", "At 633 nm, by axis, ε is 1.7 + 0.04i along a, 0.94 + 0.33i along b and −0.19 + 0.15i along c. Depending on the polarisation, it reflects 2% along a, 1% along b and 59% along c, a contrast of 58 points.", "Between 0.5 and 5 eV, a small sphere of it in water absorbs with its most prominent peak at 1.34 eV, where its cross-section for each volume is 112 μm² per μm³ and ε is −3.5 + 0.47i for the polarisation that absorbs most. The sphere's plasmon needs ε₁ near −3.5 and a small ε₂.", "From 1.42 eV to 1.97 eV the crystal is hyperbolic: ε₁ is negative for one polarisation and positive for another, and in both larger in size than ε₂. The loss matters least at 1.60 eV, where ε is 0.96 + 0.15i along a, 0.04 + 0.92i along b and −1.7 + 0.27i along c. Its lower end is set by the positive ε₁, and just beyond it ε is 0.30 + 0.33i along a. Its upper end is set by the negative ε₁, and just beyond it ε is −0.12 + 0.14i along c.", "The remaining notes are on the crystal's structure and ground state.", "In our runs, under 1% of the halogen-rich crystals that began from a measured structure were metals without moments. So the real crystal may distort, split its valences or take moments, and have a gap, though HSE06 seldom opened one in such a metal's own structure."]}, "run_times": {"this_property": ["r²SCAN single point with independent-particle optics (10 atoms, 336 k-points, 168-point k-mesh for the optics, 100 bands, k·p interpolation between the k-points): 71 s on 4 vCPUs (Intel Xeon)."]}}